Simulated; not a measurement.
{"formula": "K3Ag2CrF9", "space_group": "P-3m1", "property": "magnetic ground state among collinear orders", "method": {"name": "r²SCAN+U (U = 1 eV on Cr)", "program": "dft", "known_error": "On oxides and halides with a U in our tests, it told rightly whether a magnet has a net moment or is an antiferromagnet in 158 of 184, missed measured ordered moments by 0.3 μB on average, and gave an order to 10 of 11 that really have none. Its competing phases and elements may have used any of our builds. Put on one zero, their energies agreed within 0.13 meV per atom in nine of ten, but about one magnetic run in fifty ended in another state."}, "notes": ["The moments are spins alone, and a site's is that within a sphere whose radius is about 0.4 of its atom's shortest bond.", "A label such as F1 counts that element's sites, in the structure's order."], "caution": "Some of these results are doubtful; see the notes after them.", "structure": {"cell": {"a": 6.057, "c": 7.396}, "sites": [["K", "1a", 0, 0, 0], ["K", "2d", "1/3", "2/3", 0.302], ["Ag", "2d", "1/3", "2/3", 0.8185], ["Cr", "1b", 0, 0, 0.5], ["F", "3e", 0.5, 0, 0], ["F", "6i", 0.1487, 0.8513, 0.6494]], "relaxed_in": "r²SCAN+U (U = 1 eV on Cr)", "starting_structure": "a calculated one from the Alexandria database"}, "values": {"magnetic_order": "ferromagnetic", "kind_of_order_is_decided_in_this_method": true, "net_moment_μB_per_formula_unit": 4.0, "magnetisation_T": 0.2, "site_moments_μB": {"Ag": 0.31, "Cr": 2.42, "F1": 0.1}, "spin_polarisation_at_fermi_level_percent": -100, "whole_band_gap_of_the_insulating_spin_eV": 3.3, "list_of_orders": [{"order": "parallel spins", "energy_meV_per_magnetic_atom": 0}, {"order": "spins opposed in none of the Cr–Cr pairs at 6.06 Å and all at 7.40 Å", "energy_meV_per_magnetic_atom": 7.8}, {"order": "parallel spins on Cr with Ag opposed", "energy_meV_per_magnetic_atom": 14.8}, {"order": "spins opposed in 2/3 of the Cr–Cr pairs at 6.06 Å and all at 7.40 Å", "energy_meV_per_magnetic_atom": 66}]}, "ground_state": {"method": "r²SCAN+U", "program": "dft", "energy_above_hull_meV_per_atom": 22}, "notes_on_the_results": {"notes": ["By their coarse meshes of k-points, the list's energies can be several meV off.", "The polarisation is averaged over about 0.1 eV, and is negative since it favours the minority spin.", "The pairs that F bridges at over 140° are Ag–F–Cr at 4.22 Å (178°); and Ag–F–Ag at 4.41 Å (180°).", "This is the lowest state found from 16 collinear starts. The list's distances and energies, per Cr, are from rougher runs with fewer k-points, on the structure relaxed from parallel spins. With the full k-points, and relaxed only where that promised a gain, the best other state lies 10.4 meV per Cr higher. The list leaves out further states, from +70 up.", "The Cr ions lie on a symmetry axis and, by a rough count from the net moment, may have their d level partly filled. Uniform strains that split it led to no clearly lower state, but no run started from a Jahn–Teller distortion that alternates from ion to ion. So r²SCAN+U could have missed a gap that needs such a distortion, or an order of the orbitals or charges.", "The electrons with a U may settle in several states, and this is the lowest that a search found in this cell.", "The ground state's Fermi level lies about 0.2 eV below a gap of about 2.7 eV, with 1 hole between them for every 15 atoms. It is a half-metal, with its gap in the majority spin.", "The crystal comes out as a metal with its U, which suits insulators: a U favours moments, and an order of charges or orbitals that would open a gap can be missed."]}}